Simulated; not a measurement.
{"formula": "CeEu2Si4", "space_group": "Immm", "property": "electric field gradients and quadrupole couplings", "method": {"name": "r²SCAN", "program": "dft", "known_error": "In our tests on 74 crystals, none a known magnet or with a U, 83 quadrupole couplings lay typically 10% from the measured ones, but small ones can be far off, and in four salts with nearly degenerate d orbitals Fe's Mössbauer splittings were mostly 1.6 to 3 times too large."}, "notes": ["The gradients are for atoms at rest. Vzz is the tensor's principal value of largest size. A coupling is the size of eQVzz/h, for the isotope's tabulated quadrupole moment Q (Stone, IAEA, INDC(NDS)-0833, 2021). A site's number counts its element's sites in the structure's order.", "Spin–orbit coupling is left out, which can move the gradients at and beside Ce and Eu. In our tests it moved some heavy elements' by next to nothing, and Bi's in Bi₂Se₃ by over half.", "We haven't compared a gradient at Eu with measurement, so the known error doesn't cover it.", "The gradients are those of the magnetic state, whose order, uneven filling of the orbitals or slight distortion can give a site a gradient or an asymmetry that the structure's symmetry forbids. Where it makes a site's atoms differ, the largest is given. An NQR line leaves out the hyperfine field of that order, which would split it.", "The remaining notes are on the crystal's structure and ground state.", "r²SCAN leaves the 4f electron of trivalent Ce at the Fermi level, which can make an insulator a metal. A partly filled 4f shell has several states in r²SCAN, and a calculation can end in one that is up to 0.1 eV per atom above the lowest. r²SCAN puts Eu's filled 4f levels too high, which narrows the gap of a compound of divalent Eu or closes it, and its volume can be 5% too small.", "r²SCAN can give a metal moments that are too large, or that the real one lacks, and can choose the wrong order."], "caution": "Some of these results are doubtful; see the notes after them.", "structure": {"cell": {"a": 3.928, "b": 4.44, "c": 18.189}, "sites": [["Ce", "2a", 0, 0, 0], ["Eu", "4j", 0.5, 0, 0.185], ["Si", "4i", 0, 0, 0.4355], ["Si", "4j", 0.5, 0, 0.3617]], "relaxed_in": "r²SCAN", "starting_structure": "a guess, made by putting other elements into another crystal's structure, and relaxing or resizing it with learned potentials"}, "values": {"sites": {"Ce": {"Vzz_1e21_V_per_m2": null}, "Eu": {"Vzz_1e21_V_per_m2": -2.05, "asymmetry": 0.42, "Vzz_axis": "along a", "isotope": "151Eu", "quadrupole_coupling_size_MHz": 44.8, "highest_NQR_line_MHz": 13.0}, "Si1": {"Vzz_1e21_V_per_m2": -2.54, "asymmetry": 0.23}, "Si2": {"Vzz_1e21_V_per_m2": -2.78, "asymmetry": 0.69}}}, "ground_state": {"method": "r²SCAN", "program": "dft", "energy_above_hull_meV_per_atom": 0, "magnetic_order": "ferrimagnetic"}, "notes_on_the_results": {"notes": ["In 10²¹ V/m², Vzz comes out as −3.76 (asymmetry 0.33) at Ce. That isn't given as a value, since the f shell may be partly filled, and this calculation can't be relied on for which of its orbitals are filled.", "At Si1 and Si2, a coarser mesh of k-points may change the gradient by up to a quarter, or by 0.04 × 10²¹ V/m² where it is small."]}, "run_times": {"this_property": ["r²SCAN single point with electric field gradients, 2 runs (7 atoms, spin-polarised): 2.9 min (2,700 k-points) and 4.3 min (1,296 k-points) on 16 vCPUs (AMD EPYC)."]}}